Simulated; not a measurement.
{"formula": "CHKN2", "space_group": "P2_12_12_1", "property": "phonon spectrum", "method": {"name": "harmonic phonons by finite displacements in r²SCAN+rVV10", "program": "The DFT code for the forces and phonopy 4.13 for the interpolation, with our own scripts for the force constants and sums", "known_error": "In our tests of r²SCAN on insulators without moments, the highest optical frequency at Γ, without any longitudinal shift, was typically 1.3% from the measured one (91 crystals) and the entropy at 298 K 1.2% (62), with nine in ten within about 6 and 4%, but one soft polar mode was 30% too low."}, "notes": ["The force constants are from frozen waves at 8 distinct wavevectors, on a superlattice that is at least 14 Å across.", "The LO–TO splitting is from Born charges and ε∞ found by perturbation theory with r²SCAN.", "The sums over the modes are given whether or not the crystal survives to each temperature, and leave out anharmonicity and thermal expansion.", "An instability between the calculated wavevectors could be missed, as could a weak one to a uniform strain.", "The Debye temperature is that of a Debye spectrum with the same mean frequency, and can lie far from the usual one, which rests on the sound waves.", "The dispersion's lines are in the reciprocal axes of the conventional cell, and run from Γ up to the wave that doubles the primitive cell. A point with * is interpolated, which is least sure for the lowest branches, and can make a real mode imaginary. At ζ = 0 the longitudinal modes have their shift for that direction. Only the lowest and the highest modes are listed, and … stands for the rest.", "Wavevectors q are in the reciprocal axes of the conventional cell.", "The remaining notes are on the crystal's structure and ground state.", "The gap in r²SCAN+rVV10 is typically 20 to 30% too narrow, by our tests."], "caution": "Some of these results are doubtful; see the notes after them.", "values": {"has_imaginary_modes": null, "highest_frequency_cm-1": 3310, "optical_frequencies_at_gamma_cm-1": [24, 33, 64, 65, 72, 75, 78, 78, 78, 84, 84, 86, 86, 87, 89, 91, 99, 101, 105, 115, 118, 120, 123, 126, 130, 134, 138, 142, 144, 148, 149, 152, 153, 154, 155, 156, 157, 158, 160, 160, 172, 178, 179, 179, 180, 180, 181, 182, 183, 194, 198, 200, 203, 218, 222, 224, 225, 227, 231, 234, 246, 583, 585, 588, 589, 590, 593, 594, 595, 596, 597, 597, 603, 607, 612, 612, 613, 721, 723, 723, 730, 732, 732, 737, 738, 1076, 1077, 1096, 1103, 1111, 1120, 1132, 1132, 1231, 1231, 1233, 1233, 1242, 1243, 1243, 1244, 2124, 2127, 2134, 2138, 2148, 2162, 2176, 2181, 3265, 3265, 3274, 3274, 3296, 3301, 3304, 3310], "frequencies_at_zone_boundary_cm-1": {"q = (0, 1/2, 0)": [22, 22, 34, 34, 61, 61, 72, 72, 78, 78, 85, 85, 88, 88, 92, 92, 94, 94, 97, 97, 102, 102, 104, 104, 112, 112, 130, 130, 133, 133, 138, 138, 147, 147, 151, 151, 152, 152, 159, 159, 165, 165, 167, 167, 178, 178, 180, 180, 182, 182, 187, 187, 196, 196, 204, 204, 221, 221, 226, 226, 234, 234, 243, 243, 585, 585, 590, 590, 591, 591, 596, 596, 599, 599, 605, 605, 607, 607, 612, 612, 723, 723, 730, 730, 731, 731, 738, 738, 1091, 1091, 1105, 1105, 1109, 1109, 1134, 1134, 1232, 1232, 1237, 1237, 1238, 1238, 1243, 1243, 2131, 2131, 2141, 2141, 2169, 2169, 2170, 2170, 3265, 3265, 3291, 3291, 3298, 3298, 3304, 3304], "q = (0, 0, 1/2)": [23, 23, 35, 35, 59, 59, 71, 71, 80, 80, 83, 83, 89, 89, 92, 92, 95, 95, 98, 98, 100, 100, 105, 105, 115, 115, 124, 124, 135, 135, 138, 138, 144, 144, 152, 152, 153, 153, 158, 158, 167, 167, 170, 170, 178, 178, 181, 181, 183, 183, 185, 185, 196, 196, 201, 201, 224, 224, 226, 226, 232, 232, 244, 244, 587, 587, 590, 590, 592, 592, 595, 595, 598, 598, 603, 603, 606, 606, 613, 613, 725, 725, 729, 729, 733, 733, 736, 736, 1077, 1077, 1112, 1112, 1120, 1120, 1130, 1130, 1232, 1232, 1237, 1237, 1238, 1238, 1243, 1243, 2128, 2128, 2144, 2144, 2165, 2165, 2175, 2175, 3274, 3274, 3282, 3282, 3294, 3294, 3308, 3308], "q = (1/2, 0, 1/2)": [28, 28, 55, 55, 66, 66, 76, 76, 85, 85, 87, 87, 98, 98, 101, 101, 106, 106, 107, 107, 113, 113, 113, 113, 121, 121, 130, 130, 133, 133, 136, 136, 145, 145, 147, 147, 150, 150, 152, 152, 157, 157, 164, 164, 165, 165, 170, 170, 175, 175, 180, 180, 183, 183, 196, 196, 226, 226, 234, 234, 237, 237, 248, 248, 587, 587, 592, 592, 592, 592, 593, 593, 598, 598, 599, 599, 606, 606, 612, 612, 726, 726, 728, 728, 729, 729, 734, 734, 1080, 1080, 1114, 1114, 1119, 1119, 1123, 1123, 1232, 1232, 1238, 1238, 1238, 1238, 1243, 1243, 2134, 2134, 2148, 2148, 2152, 2152, 2191, 2191, 3274, 3274, 3284, 3284, 3285, 3285, 3306, 3306], "q = (1/2, 0, 0)": [34, 34, 39, 39, 67, 67, 69, 69, 73, 73, 94, 94, 98, 98, 103, 103, 105, 105, 108, 108, 112, 112, 117, 117, 123, 123, 128, 128, 129, 129, 139, 139, 142, 142, 147, 147, 150, 150, 157, 157, 158, 158, 166, 166, 169, 169, 170, 170, 172, 172, 177, 177, 193, 193, 198, 198, 224, 224, 227, 227, 244, 244, 246, 246, 585, 585, 590, 590, 591, 591, 594, 594, 597, 597, 599, 599, 610, 610, 612, 612, 724, 724, 726, 726, 732, 732, 734, 734, 1080, 1080, 1100, 1100, 1119, 1119, 1131, 1131, 1231, 1231, 1234, 1234, 1243, 1243, 1244, 1244, 2133, 2133, 2137, 2137, 2153, 2153, 2199, 2199, 3265, 3265, 3274, 3274, 3298, 3298, 3306, 3306], "q = (1/2, 1/2, 0)": [35, 35, 59, 59, 62, 62, 75, 75, 84, 84, 85, 85, 97, 97, 99, 99, 106, 106, 108, 108, 111, 111, 112, 112, 124, 124, 131, 131, 135, 135, 140, 140, 144, 144, 147, 147, 150, 150, 153, 153, 159, 159, 162, 162, 163, 163, 167, 167, 176, 176, 179, 179, 184, 184, 199, 199, 224, 224, 234, 234, 237, 237, 247, 247, 586, 586, 590, 590, 593, 593, 595, 595, 596, 596, 602, 602, 609, 609, 609, 609, 725, 725, 726, 726, 732, 732, 735, 735, 1095, 1095, 1103, 1103, 1107, 1107, 1132, 1132, 1232, 1232, 1238, 1238, 1239, 1239, 1244, 1244, 2137, 2137, 2148, 2148, 2149, 2149, 2191, 2191, 3265, 3265, 3293, 3293, 3294, 3294, 3298, 3298], "q = (0, 1/2, 1/2)": [46, 46, 48, 48, 66, 66, 68, 68, 74, 74, 78, 78, 94, 94, 94, 94, 104, 104, 104, 104, 106, 106, 111, 111, 116, 116, 121, 121, 127, 127, 128, 128, 136, 136, 140, 140, 154, 154, 156, 156, 169, 169, 171, 171, 180, 180, 181, 181, 182, 182, 186, 186, 192, 192, 197, 197, 225, 225, 231, 231, 234, 234, 240, 240, 588, 588, 590, 590, 596, 596, 597, 597, 599, 599, 602, 602, 608, 608, 608, 608, 728, 728, 728, 728, 735, 735, 735, 735, 1095, 1095, 1103, 1103, 1121, 1121, 1127, 1127, 1237, 1237, 1237, 1237, 1238, 1238, 1238, 1238, 2146, 2146, 2149, 2149, 2158, 2158, 2162, 2162, 3282, 3282, 3286, 3286, 3296, 3296, 3299, 3299], "q = (1/2, 1/2, 1/2)": [62, 62, 62, 62, 68, 68, 68, 68, 84, 84, 84, 84, 92, 92, 92, 92, 109, 109, 109, 109, 117, 117, 117, 117, 129, 129, 129, 129, 135, 135, 135, 135, 144, 144, 144, 144, 150, 150, 150, 150, 156, 156, 156, 156, 166, 166, 166, 166, 178, 178, 178, 178, 187, 187, 187, 187, 232, 232, 232, 232, 240, 240, 240, 240, 590, 590, 590, 590, 595, 595, 595, 595, 598, 598, 598, 598, 607, 607, 607, 607, 727, 727, 727, 727, 732, 732, 732, 732, 1100, 1100, 1100, 1100, 1121, 1121, 1121, 1121, 1237, 1237, 1237, 1237, 1239, 1239, 1239, 1239, 2144, 2144, 2144, 2144, 2171, 2171, 2171, 2171, 3284, 3284, 3284, 3284, 3294, 3294, 3294, 3294]}, "dispersion_cm-1": {"(ζ, 0, 0)": {"ζ = 0": [0, 0, 0, 24, 33, 64, 65, 72, 75, 78, 78, 78, 83, 85, 86, 86, 87, "…", 3275, 3296, 3301, 3304, 3310], "ζ = 1/4*": [19, 21, 32, 38, 58, 70, 71, 72, 74, 74, 77, 84, 85, 86, 93, "…", 3274, 3296, 3300, 3305, 3308], "ζ = 1/2": [34, 34, 39, 39, 67, 67, 69, 69, 73, 73, 94, 94, 98, 98, 103, 103, 105, 105, 108, 108, 112, 112, 117, 117, 123, 123, 128, 128, 129, 129, "…", 2199, 2199, 3265, 3265, 3274, 3274, 3297, 3297, 3306, 3306]}, "(0, ζ, 0)": {"ζ = 0": [0, 0, 0, 24, 33, 64, 65, 73, 75, 78, 78, 81, 83, 86, 86, 87, 88, "…", 3292, 3301, 3301, 3304, 3310], "ζ = 1/4*": [10, 17, 27, 39, 46, 56, 69, 72, 75, 77, 80, 82, 86, 87, 89, "…", 3294, 3301, 3301, 3302, 3308], "ζ = 1/2": [22, 22, 33, 33, 61, 61, 72, 72, 78, 78, 85, 85, 88, 88, 91, 91, 94, 94, 97, 97, 102, 102, 104, 104, 112, 112, 130, 130, 133, 133, "…", 2170, 2170, 3265, 3265, 3291, 3291, 3298, 3298, 3304, 3304]}, "(0, 0, ζ)": {"ζ = 0": [0, 0, 0, 24, 33, 64, 65, 72, 75, 78, 78, 82, 84, 85, 86, 86, 87, "…", 3286, 3296, 3301, 3307, 3310], "ζ = 1/4*": [10, 18, 29, 39, 45, 56, 69, 71, 74, 78, 81, 81, 84, 86, 88, 90, "…", 3288, 3292, 3299, 3308, 3309], "ζ = 1/2": [23, 23, 35, 35, 59, 59, 71, 71, 80, 80, 83, 83, 89, 89, 92, 92, 95, 95, 98, 98, 100, 100, 105, 105, 115, 115, 124, 124, 135, 135, "…", 2175, 2175, 3274, 3274, 3282, 3282, 3294, 3294, 3308, 3308]}}, "density_of_states": {"bin_width_cm-1": 200, "percent_of_modes": [46, 7, 9, 11, 0, 7, 7, 0, 0, 0, 7, 0, 0, 0, 0, 0, 7]}, "mean_frequency_cm-1": 722, "mean_frequency_by_element_cm-1": {"K": 121, "C": 842, "N": 526, "H": 1596}, "debye_temperature_of_the_mean_frequency_K": 1385, "widest_gap_cm-1": 1066, "branch_groups": [{"branches": 64, "range_cm-1": [0, 248], "kinetic_energy_percent": {"N": 50, "K": 37, "C": 11}}, {"branches": 16, "range_cm-1": [583, 614], "kinetic_energy_percent": {"C": 58, "N": 26, "H": 16}}, {"branches": 8, "range_cm-1": [721, 739], "kinetic_energy_percent": {"H": 79, "C": 17}}, {"branches": 8, "range_cm-1": [1076, 1136], "kinetic_energy_percent": {"H": 79, "N": 12}}, {"branches": 8, "range_cm-1": [1231, 1244], "kinetic_energy_percent": {"N": 94}}, {"branches": 8, "range_cm-1": [2124, 2199], "kinetic_energy_percent": {"C": 68, "N": 31}}, {"branches": 8, "range_cm-1": [3265, 3310], "kinetic_energy_percent": {"H": 93}}], "zero_point_energy_meV_per_atom": 134.3, "vibrational_free_energy_meV_per_atom": {"50 K": 134, "100 K": 131, "200 K": 119, "298 K": 100, "600 K": 13, "1000 K": -148}, "vibrational_entropy_J_per_K_mol_atoms": {"50 K": 2.5, "100 K": 7.5, "200 K": 15.5, "298 K": 21.2, "600 K": 33.4, "1000 K": 43.9}, "isochoric_heat_capacity_J_per_K_mol_atoms": {"50 K": 4.8, "100 K": 9.5, "200 K": 13.3, "298 K": 15.5, "600 K": 19.4, "1000 K": 21.7}, "isochoric_specific_heat_at_298_K_J_per_g_K": 0.968, "mean_on_site_force_constant_N_per_m": {"K": 41, "C": 901, "N": 565, "H": 231}, "rms_displacement_along_one_axis_at_298_K_Å": null, "rms_displacement_along_one_axis_at_0_K_Å": null, "rms_displacement_by_axis_at_298_K_Å": null}, "structure": {"cell": {"a": 7.059, "b": 8.863, "c": 8.89}, "sites": [["K", "4a", 0.0087, 0.2463, 0.1452], ["K", "4a", 0.2384, 0.106, 0.5094], ["C", "4a", 0.0185, 0.2548, 0.8097], ["C", "4a", 0.2291, 0.4413, 0.4951], ["N", "4a", 0.114, 0.4335, 0.3972], ["N", "4a", 0.1152, 0.8499, 0.703], ["N", "4a", 0.1324, 0.1574, 0.8301], ["N", "4a", 0.1371, 0.5607, 0.0908], ["H", "4a", 0.0752, 0.9533, 0.7442], ["H", "4a", 0.1729, 0.5209, 0.1955]], "relaxed_in": "r²SCAN+rVV10", "starting_structure": "a measured one from the Crystallography Open Database"}, "ground_state": {"method": "r²SCAN+rVV10", "program": "dft", "energy_above_hull_meV_per_atom": 21, "magnetic_order": "none"}, "notes_on_the_results": {"notes": ["The optical frequencies at Γ are without the shift of the longitudinal modes, which takes none above the highest.", "The zone's boundary is listed only where a wave doubles the cell. The softest mode there has 44% of its kinetic energy on K, 42% on N and 12% on C.", "A mode at Γ or on the zone's boundary is too soft, beside the calculation's noise, to be sure of its frequency or that it's real, so the displacements are unsettled and may be far off, and the sums at 50 to 200 K are less sure than the rest."]}, "run_times": {"this_property": ["r²SCAN+rVV10 single point (40 atoms, 16 k-points): 25 s on 4 vCPUs (AMD EPYC).", "r²SCAN+rVV10 single point, 270 runs: from 7 s (40 atoms, 16 k-points) to 24 s (80 atoms, 2×2×2 k-mesh) on 16 vCPUs (AMD EPYC), summing to 69 min.", "r²SCAN DFPT permittivity and Born charges with their ground state (40 atoms, 16 k-points, further k-points of its own for the field's response): 19 s on 16 vCPUs (AMD EPYC).", "phonopy, phonon spectrum and thermal properties from given force constants (40 atoms): 8 s on 4 vCPUs (AMD EPYC).", "phonopy, phonon density of states from given force constants (40 atoms): 3 s on 4 vCPUs (AMD EPYC).", "phonopy, phonon dispersion from given force constants (40 atoms): 2 s on 4 vCPUs (AMD EPYC).", "Together these used 18 vCPU-hours."]}}